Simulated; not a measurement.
{"formula": "TlCd(NO2)3", "space_group": "R3", "property": "piezoelectric response", "method": {"name": "r²SCAN, from the Berry phases and stresses of strained cells, the Born charges and the vibrations at Γ, at 0 K", "program": "dft", "known_error": "In our tests of r²SCAN on three crystals like wurtzite, d₃₃ was 2 to 20% from the measured one, and a soft crystal's coefficients, or those whose electrons' and atoms' parts largely cancel, can be much further off."}, "notes": ["The coefficients are the independent ones of one domain, in Voigt's notation, with x along a and y in the plane of a and b. e is for a held strain, and d for a free crystal. Both change sign in the inverted crystal.", "The values leave out spin–orbit coupling.", "The remaining notes are on the crystal's structure and ground state.", "The gap of an oxide of Zn, Cd, In or tetravalent Sn in r²SCAN is often half the real one.", "With spin–orbit coupling a gap in r²SCAN is usually too narrow, so it needn't be nearer the real one than the gap without."], "caution": "The crystal's structure or ground state is in some doubt; see the notes after the results.", "values": {"largest_longitudinal_e_C_per_m2": 0.22, "largest_longitudinal_d_pC_per_N": 6.2, "largest_shear_d_pC_per_N": 11.8, "size_of_hydrostatic_d_pC_per_N": 4.8, "largest_longitudinal_g_mV_m_per_N": 63.9, "largest_thickness_coupling_k2_percent": 0.8, "largest_shear_thickness_coupling_k2_percent": 1.7, "largest_clamped_film_e31f_C_per_m2": 0.22, "largest_harvesting_figure_GPa": 0.51, "e_C_per_m2": {"e11": -0.14, "e14": -0.02, "e15": -0.05, "e22": -0.01, "e31": -0.17, "e33": -0.18}, "d_pC_per_N": {"d11": -5.6, "d14": 1.9, "d15": -2.8, "d22": -0.8, "d31": -1.3, "d33": -2.1}, "elastic_constants_GPa": {"C11": 55.1, "C12": 28.2, "C13": 29.0, "C33": 48.9, "C44": 19.3, "C14": 5.4, "C15": 0.2}}, "structure": {"cell": {"a": 7.615, "c": 9.151}, "sites": [["Tl", "3a", 0, 0, 0], ["Cd", "3a", 0, 0, 0.4758], ["N", "9b", 0.1699, 0.7814, 0.32], ["O", "9b", 0.0013, 0.7671, 0.2945], ["O", "9b", 0.1119, 0.3764, 0.4265]], "relaxed_in": "r²SCAN", "starting_structure": "a calculated one from the Materials Project"}, "ground_state": {"method": "r²SCAN", "program": "dft", "energy_above_hull_meV_per_atom": 106, "magnetic_order": "none"}, "notes_on_the_results": {"notes": ["The longitudinal e is largest in size along (x, y, z) = (0.85, 0.00, 0.53), at −0.22 C/m². Of that, +0.13 comes from the electrons with the atoms held, and −0.35 from the atoms' shifts.", "A plate's most nearly longitudinal thickness vibration has a coupling k² of up to 0.8%, with the plate's normal along (x, y, z) = (−0.33, 0.78, 0.53). Along it, the static permittivity with the cell held is 10.7, and the stiffness against stretching is 57 GPa. A shear thickness vibration's k² is up to 1.7%, with the normal along (x, y, z) = (0.89, 0.44, 0.08). Its motion is along (x, y, z) = (−0.41, 0.90, −0.16), with an e of 0.14 C/m² in size and a stiffness at zero field of 12.5 GPa. The static permittivity along that normal is 10.8.", "In a film that its substrate holds in the plane, the transverse coefficient e₃₁,f, which is the charge on its faces for a stretch in the plane, is up to 0.22 C/m² in size, with the film's normal along (x, y, z) = (0.57, 0.80, 0.19). With that normal, e₃₁,f is −0.22 C/m² for a stretch along (x, y, z) = (0.82, −0.56, −0.09), against −0.07 for one across that. Of the −0.22, +0.34 comes from the electrons with the atoms held, and −0.56 from the atoms' shifts. The harvesting figure e₃₁,f²/ε is up to 0.51 GPa, with the normal along (x, y, z) = (0.57, 0.80, 0.20), where the film's relative permittivity is 10.8.", "In size, the largest longitudinal d is 6.2 pC/N, along (x, y, z) = (−0.44, 0.87, 0.23). The largest voltage coefficient g of a plate with electrodes on its faces, which is d over the free crystal's permittivity, both along its normal, is 63.9 mV m/N, along (x, y, z) = (−0.44, 0.86, 0.24). The largest shear coefficient of any cut is 11.8 pC/N in size, with the field along (x, y, z) = (0.88, 0.46, 0.08), and the shear in a plane that contains the field. The hydrostatic coefficient, which is the polarisation that an equal pressure on all sides gives, is 4.8 pC/N in size. For a field along the polar axis, in whichever sense gives the larger result, the least of the three principal strain coefficients is 1.3 pC/N, so the crystal swells in every direction.", "The remaining notes are on the crystal's structure and ground state.", "Learned potentials relaxed some other structures of this formula and put them higher, and DFT didn't calculate them, so one may still be lower."]}, "run_times": {"this_property": ["r²SCAN DFPT Γ-point phonons, permittivity and Born charges with their ground state (11 atoms, 108 k-points, further k-points of its own for the field's response): 20 s on 16 vCPUs (AMD EPYC).", "r²SCAN single point with Berry-phase polarisation, 5 runs (11 atoms, 5×5×5 k-mesh): 21 to 40 s each on 4 vCPUs (Intel Xeon), summing to 3.0 min.", "Together these used 17 vCPU-minutes."]}}